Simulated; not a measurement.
{"formula": "Nb3P", "space_group": "P4_2/n", "property": "surface energy and work function", "of": {"face": "(1 0 0)", "termination": "Nb, with P at 0.12 Å beneath it as cut"}, "method": {"name": "r²SCAN on a slab", "program": "dft", "known_error": "In our r²SCAN tests, work functions were 0.2 eV too low on average and up to 0.7 (37 faces of 16 crystals), and five elements' mean surface energies within 21% of measurement; compounds' are untested."}, "notes": ["The surface stress is rough: in our test on one face of a metal, it went from 0.8 to 1.9 N/m with the mesh and the thickness.", "The cut breaks 42.4 Nb–Nb (2.62 to 3.52 Å) and 15.4 Nb–P (2.55 to 2.64 Å) bonds per nm², for the two new faces together.", "The slab is bare and stoichiometric. A learned potential (PET-OMat) chose its cut and starting positions, from which r²SCAN relaxed it. A reconstruction may have been missed, and no other thickness was tried."], "structure": {"origin_choice": 2, "cell": {"a": 10.14, "c": 5.115}, "sites": [["Nb", "8g", 0.0364, 0.5587, 0.2383], ["Nb", "8g", 0.1048, 0.2371, 0.0169], ["Nb", "8g", 0.1534, 0.664, 0.7239], ["P", "8g", 0.0431, 0.2255, 0.5211]], "relaxed_in": "r²SCAN", "starting_structure": "a calculated one from the Materials Project", "slab": {"atoms": 64, "thickness_A": 20.3, "surface_cell": {"a": 5.12, "b": 10.14, "gamma": 90.0}}}, "values": {"surface_energy_J_per_m2": 2.48, "work_function_eV": 3.87, "tensile_surface_stress_averaged_over_directions_N_per_m": 1.9, "outer_atoms_move_out_from_slab_middle_A": {"Nb": -0.43}}, "ground_state": {"method": "r²SCAN", "program": "dft", "energy_above_hull_meV_per_atom": 0, "magnetic_order": "none"}, "run_times": {"this_property": ["The learned potential PET-OMat, first guess at the structure, which DFT may not use (32 atoms): 15 s on 4 vCPUs (AMD EPYC).", "The learned potential PET-OMat, screening and relaxations of candidate slabs, 4 runs: from 31 s (at most 112 atoms, 1 face) to 2.6 min (at most 112 atoms, 10 faces) on 16 vCPUs, summing to 5.7 min.", "r²SCAN relaxation in a fixed cell (64 atoms, 24 k-points, cell with vacuum, 7 steps): 72 s on 16 vCPUs (AMD EPYC).", "r²SCAN single point, 2 runs: 74 s (32 atoms, 440 k-points) and 84 s (64 atoms, 44 k-points, cell with vacuum) on 16 vCPUs.", "r²SCAN single point, 2 runs (32 atoms): 4.6 min (468 k-points) and 10 min (462 k-points) on 4 vCPUs (Intel Xeon).", "r²SCAN relaxation in a fixed cell, 2 runs (64 atoms, cell with vacuum, 7 steps): 77 s (16 k-points) and 3.1 min (32 k-points) on 16 vCPUs (AMD EPYC).", "r²SCAN single point, 2 runs (64 atoms, cell with vacuum): 82 s (36 k-points) and 2.5 min (66 k-points) on 16 vCPUs (AMD EPYC).", "Together these used 5.7 vCPU-hours.", "These runs were for 3 cuts of its faces together."]}}